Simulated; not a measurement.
{"formula": "NaIn(BF4)2", "space_group": "P-3", "property": "relaxed structure and formation energy", "method": {"name": "r²SCAN", "program": "dft", "known_error": "On oxides and halides in our tests, it missed measured formation enthalpies by 0.07 eV per atom and volumes by 1% on average. Its competing phases and elements may have used any of our builds. Put on one zero, their energies agreed within 0.13 meV per atom in nine of ten, but about one magnetic run in fifty ended in another state."}, "notes": ["A learned potential took the relaxation's first steps, and DFT finished it. No distortion of lower symmetry was looked for, except any that an order of spins or orbitals brings, so the crystal may be unstable against one.", "The hull is built from a list of measured and predicted phases of these elements, in the same method. Most of those were relaxed by a learned potential and then loosely by DFT, which in a few left the potential's cell as it was.", "A label such as F1 counts that element's sites, in the structure's order.", "Our list of phases has no other structure of this formula, so none was compared.", "The gap of a halide in r²SCAN is typically 25 to 35% too narrow, by our tests."], "structure": {"cell": {"a": 5.09, "c": 7.946}, "sites": [["Na", "1a", 0, 0, 0], ["In", "1b", 0, 0, 0.5], ["B", "2d", "1/3", "2/3", 0.2403], ["F", "2d", "1/3", "2/3", 0.4178], ["F", "6g", 0.1064, 0.3829, 0.1833]], "relaxed_in": "r²SCAN", "before_relaxation": {"source": "a calculated one from the Alexandria database", "space_group": "P-3", "cell": {"a": 5.19, "c": 8.15}, "sites": [["Na", "1a", 0, 0, 0], ["In", "1b", 0, 0, 0.5], ["B", "2d", "1/3", "2/3", 0.2391], ["F", "2d", "1/3", "2/3", 0.4143], ["F", "6g", 0.1118, 0.3832, 0.183]]}}, "values": {"formation_energy_eV_per_atom": -2.945, "energy_above_hull_meV_per_atom": 8, "cohesive_energy_eV_per_atom": 4.85, "band_gap_eV": 5.26, "gap_is_direct": false, "least_direct_gap_eV": 5.41, "density_g_per_cm3": 2.9, "volume_Å3_per_atom": 14.86, "magnetic_order": "none", "dimensions_of_bonding": 3, "is_polar": false, "nearest_neighbours_Å": {"B–F": 1.4, "Na–F": 2.27, "In–F": 3.01}, "neighbours": {"Na": "6 F at 2.27 Å [NaF₆ octahedron, angles 83 to 97°]", "In": "12 F (6 at 3.01 and 6 at 3.06 Å)", "B": "4 F (3 at 1.40 and 1 at 1.41 Å)", "F1": "1 B at 1.41 Å and 3 In at 3.01 Å", "F2": "1 B at 1.40 Å, 1 Na at 2.27 Å and 1 In at 3.06 Å"}, "shortest_distances_of_other_pairs_Å": {"Na–In": 3.97}, "lowest_mixture_of_other_formulas": [{"formula": "InBF4", "space_group": "Pnma", "share_of_atoms": 0.5, "formation_energy_eV_per_atom": -2.727, "structure_is_from": "the Materials Project"}, {"formula": "NaBF4", "space_group": "Cmcm", "share_of_atoms": 0.5, "formation_energy_eV_per_atom": -3.178, "structure_is_from": "the Materials Project"}], "energy_above_that_mixture_meV_per_atom": 8}, "notes_on_the_results": {"notes": ["Through its 6 F, Na shares faces with 2 In, and corners with 6 B. Through its 12 F, In shares faces with 2 Na, and edges with 6 In and 6 B. Through its 4 F, B shares edges with 3 In, and corners with 3 Na.", "The formation energy is relative to bcc Na, tetragonal In, α-rhombohedral B and F₂ molecules.", "No moments survive from a start with parallel spins.", "The band gap is indirect, from a point near k = (0.65, −0.34, 0.22) to A. The least direct gap lies at M. Here k is in the reciprocal axes of the conventional cell."]}, "run_times": {"relaxation_and_ground_state": ["The learned potential PET-MAD, first guess at the structure, which DFT may not use (12 atoms): 9 s on 4 vCPUs (AMD EPYC).", "r²SCAN single point (12 atoms, 75 k-points, spin-polarised): 10 s on 4 vCPUs (Intel Xeon).", "r²SCAN relaxation (12 atoms, 75 k-points, 8 steps): 13 s on 4 vCPUs (Intel Xeon).", "r²SCAN relaxation (12 atoms, 288 k-points, 2 steps): 12 s on 16 vCPUs (Intel Xeon).", "r²SCAN single point with band energies, 3 runs (12 atoms, 75 k-points): from 7 s (bands at 21 k-points) to 15 s (bands at 69 k-points) on 4 vCPUs (Intel Xeon), summing to 30 s.", "Together these used 7.3 vCPU-minutes."]}}